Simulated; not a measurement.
{"formula": "SrZn2As2", "space_group": "I4/mmm", "property": "orbital make-up of the electronic states", "method": {"name": "r²SCAN, with Löwdin's projections of the states", "program": "our DFT code", "known_error": "In our tests on 61 crystals, our DFT code and VASP agreed within 0.05 eV on a centre and 1 point on a share nine times in ten, but another choice of orbitals often changes a share by 10 to 60% of itself, and typically moves a centre by 0.1 eV, or by 0.3 for an early metal's d and 0.7 for a metal's p."}, "notes": ["Our DFT code projects the states on free atoms' orbitals, made orthogonal by Löwdin's method, and our own script averages over energy, so counts and shares are approximate.", "A shell's centre is the mean energy of the middle 80% of its filled states, over all its element's atoms, and its marks are the means around their 10% and 90% points. Its count includes its share of the bonds, so a formally empty shell has one too.", "In our tests against measurement (in arXiv:1505.05245 and arXiv:2007.11150), r²SCAN put the d states of Zn and Cd 1.6 to 3.2 eV too high.", "Energies are from the valence-band top, and states are counted down to −17 eV. A shell may have gaps between its marks, so its centre is a mean and needn't be a level. Weight in a distant band can pull a mark far out, and the centre too.", "The shares of the highest filled and the lowest empty state are means over any states that are degenerate with them. Those within 0.3 eV can differ, since a flatter band nearby can outweigh that state.", "The empty d shell of Sr is projected on for the shares, and not for the counts.", "The d shell of Sr is wide enough to take in part of the neighbours' states, so its weight in the filled states can be too high."], "caution": "Some of these results are doubtful; see the notes after them.", "values": {"filled_shells": {"Zn 3d": {"electrons_per_atom": 10.0, "centre_eV": -7.72, "lower_mark_eV": -8.1, "upper_mark_eV": -7.4}, "As 4s": {"electrons_per_atom": 1.8, "centre_eV": -11.02, "lower_mark_eV": -12.1, "upper_mark_eV": -5.8}, "As 4p": {"electrons_per_atom": 4.7, "centre_eV": -2.96, "lower_mark_eV": -5.9, "upper_mark_eV": -0.9}}, "shares_within_0.3_eV_of_the_valence_band_top_percent": {"As 4p": 89, "Sr 4d": 4, "Zn 3d": 3, "As 4s": 1, "the rest": 3}, "shares_within_0.3_eV_of_the_conduction_band_bottom_percent": {"Sr 4d": 55, "As 4p": 3, "As 4s": 1, "Zn 3d": 1, "the rest": 40}, "shares_of_the_highest_filled_state_percent": {"As 4p": 94, "Zn 3d": 4, "the rest": 2}, "shares_of_the_lowest_empty_state_percent": {"Sr 4d": 55, "Zn 3d": 1, "the rest": 44}}, "structure": {"cell": {"a": 4.029, "c": 13.391}, "sites": [["Sr", "2a", 0, 0, 0], ["Zn", "4d", 0, 0.5, 0.25], ["As", "4e", 0, 0, 0.3671]], "relaxed_in": "r²SCAN", "starting_structure": "a calculated one from the Open Quantum Materials Database"}, "ground_state": {"method": "r²SCAN", "program": "our DFT code", "energy_above_hull_meV_per_atom": 78, "magnetic_order": "none"}, "notes_on_the_results": {"notes": ["The rest of the states lies in shells that aren't named, such as most elements' outer s, or in no orbital, as between the atoms. At the conduction-band bottom it is so large that the named shells are a poor description. Most metals' empty p shells aren't projected on, so their neighbours' counts and shares take in part of that weight.", "The remaining notes are on the crystal's structure and ground state.", "The crystal lies 78 meV per atom above another structure of this formula, one from the Materials Project in space group P-3m1.", "In r²SCAN, a gap as narrow as this crystal's is often half the real one, or less."]}, "run_times": {"this_property": ["Our DFT code, r²SCAN single point with density of states, 2 runs (5 atoms, 8×8×8 k-mesh, 14×14×14 k-mesh for the density of states): 57 to 58 s each on 4 vCPUs (Intel Xeon).", "Of these, the runs added for the analysis of the shells (methods run: r²SCAN) used 3.8 vCPU-minutes.", "Of these, the runs added for the analysis of the band edges (methods run: r²SCAN) used 3.9 vCPU-minutes.", "A calculation may also rest on runs that weren't added for it."]}}